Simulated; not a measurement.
{"formula": "Ca4Sb2O", "space_group": "P2_1/m", "property": "Mössbauer parameters", "of": {"nucleus": "121Sb"}, "method": {"name": "r²SCAN+rVV10", "program": "dft", "known_error": "In our tests its isomer shifts missed 16 measured ones by 0.5 mm/s on average, and its quadrupole couplings missed 83 measured ones of various elements, three of them Sb's, by 10% in the median."}, "notes": ["The parameters are for atoms at rest. Velocities are for the γ ray of 37.13 keV. The coupling is eQVzz, for the ground level's tabulated quadrupole moment Q of −543 mb (Stone, IAEA, INDC(NDS)-0833, 2021). A site's number counts its element's sites in the structure's order.", "The isomer shift is against InSb, from the density at the nucleus by a straight line that is fitted to the measured shifts of 16 sites. In our tests that line put InSb itself at +0.47 mm/s, and not at zero. How well it ranks similar crystals hasn't been tested.", "Spin–orbit coupling is left out, which can move the gradients at and beside Sb. In our tests it moved some heavy elements' by next to nothing, and Bi's in Bi₂Se₃ by over half.", "Where the asymmetry is near 1, the signs and Vzz's axis say little.", "The remaining notes are on the crystal's structure and ground state.", "Without spin–orbit coupling, a narrow gap in r²SCAN+rVV10 of a compound of Sb, Te, Hg or Tl can be too wide as well as too narrow."], "values": {"sites": {"Sb1": {"isomer_shift_mm_per_s": 1.5, "quadrupole_coupling_mm_per_s": 2.75, "Vzz_1e21_V_per_m2": -6.28, "asymmetry": 0.89, "Vzz_axis": "at 81° to its shortest bond (to Ca)"}, "Sb2": {"isomer_shift_mm_per_s": 1.32, "quadrupole_coupling_mm_per_s": 5.06, "Vzz_1e21_V_per_m2": -11.5, "asymmetry": 0.82, "Vzz_axis": "along c"}}, "mean_isomer_shift_mm_per_s": 1.41}, "structure": {"cell": {"a": 6.542, "b": 6.853, "c": 9.214, "beta": 110.75}, "sites": [["Ca", "2e", 0.0694, 0.25, 0.3443], ["Ca", "2e", 0.1309, 0.25, 0.9545], ["Ca", "4f", 0.4935, 0.5098, 0.7318], ["Sb", "2e", 0.6921, 0.25, 0.0314], ["Sb", "2e", 0.8067, 0.25, 0.5827], ["O", "2e", 0.2824, 0.25, 0.2108]], "relaxed_in": "r²SCAN+rVV10", "starting_structure": "a calculated one from the Alexandria database"}, "ground_state": {"method": "r²SCAN+rVV10", "program": "dft", "energy_above_hull_meV_per_atom": 120, "magnetic_order": "none"}, "notes_on_the_results": {"notes": ["By Löwdin's projections, Sb1's valence shell holds 1.57 s and 4.26 p electrons, of which the p orbital along the axis of Vzz holds 1.44 electrons, and the two across it 1.41 each on average; Sb2's valence shell holds 1.61 s and 4.31 p electrons, of which the p orbital along the axis of Vzz holds 1.47 electrons, and the two across it 1.42 each on average. These counts move charge from anions to cations, so they compare only between sites with like neighbours, and to about 0.03 electron. In our tests an imbalance of under 0.2 electron followed the gradient poorly. In a few test crystals an s electron was worth about −19 mm/s of shift, and a p electron +1.", "The remaining notes are on the crystal's structure and ground state.", "The crystal lies 120 meV per atom above another structure of this formula, a measured one (COD 7221475) in space group I4/mmm."]}, "run_times": {"this_property": ["r²SCAN+rVV10 single point with electric field gradients (14 atoms, 96 k-points): 7 s on 16 vCPUs (AMD EPYC).", "r²SCAN+rVV10 single point (14 atoms, 96 k-points): 18 s on 16 vCPUs (Intel Xeon).", "Together these used 6.7 vCPU-minutes."]}}